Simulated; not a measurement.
{"formula": "Ni3Zn2P", "space_group": "R-3m", "property": "orbital make-up of the electronic states", "method": {"name": "r²SCAN, with Löwdin's projections of the states", "program": "our DFT code", "known_error": "In our tests on 61 crystals, our DFT code and VASP agreed within 0.05 eV on a centre and 1 point on a share nine times in ten, but another choice of orbitals often changes a share by 10 to 60% of itself, and typically moves a centre by 0.1 eV, or by 0.3 for an early metal's d and 0.7 for a metal's p."}, "notes": ["Our DFT code projects the states on free atoms' orbitals, made orthogonal by Löwdin's method, and our own script averages over energy, so counts and shares are approximate.", "A shell's centre is the mean energy of the middle 80% of its filled states, over all its element's atoms, and its marks are the means around their 10% and 90% points. Its count includes its share of the bonds, so a formally empty shell has one too.", "In our tests against measurement (in arXiv:1505.05245 and arXiv:2007.11150), r²SCAN put the d states of Zn and Cd 1.6 to 3.2 eV too high.", "Energies are from the Fermi level, and states are counted down to −12 eV, or −17 for Zn 3d and P 3p. A shell may have gaps between its marks, so its centre is a mean and needn't be a level. Weight in a distant band can pull a mark far out, and the centre too.", "Densities of states are of both spins, and are converged to about 5%, except beside narrow peaks and in dips. Those at the Fermi level are averaged over about 0.1 eV, so beside a steep edge they take in its tail.", "The rest of the states lies in shells that aren't named, such as most elements' outer s, or in no orbital, as between the atoms. Most metals' empty p shells aren't projected on, so their neighbours' counts and shares take in part of that weight."], "values": {"filled_shells": {"Ni 3d": {"electrons_per_atom": 8.9, "centre_eV": -2.34, "lower_mark_eV": -4.4, "upper_mark_eV": -1.0}, "Zn 3d": {"electrons_per_atom": 10.0, "centre_eV": -7.69, "lower_mark_eV": -8.1, "upper_mark_eV": -7.1}, "P 3p": {"electrons_per_atom": 4.0, "centre_eV": -5.86, "lower_mark_eV": -8.5, "upper_mark_eV": -1.8}}, "states_at_the_fermi_level_per_eV_per_atom": 0.55, "mean_states_per_eV_per_atom_in_ranges_from_the_fermi_level": {"−1.5 to 0 eV": 0.79, "−0.3 to 0 eV": 0.43, "0 to 0.3 eV": 0.54, "0 to 1.5 eV": 0.34}, "shares_at_the_fermi_level_percent": {"Ni 3d": 61, "P 3p": 11, "the rest": 27}, "states_at_the_fermi_level_per_eV_per_atom_of_its_element": {"Ni 3d": 0.67, "Zn 3d": 0.007, "P 3p": 0.38}}, "structure": {"cell": {"a": 4.91, "c": 10.178}, "sites": [["Ni", "9d", 0.5, 0, 0.5], ["Zn", "6c", 0, 0, 0.3773], ["P", "3a", 0, 0, 0]], "relaxed_in": "r²SCAN", "starting_structure": "a calculated one from the Alexandria database"}, "ground_state": {"method": "r²SCAN", "program": "our DFT code", "energy_above_hull_meV_per_atom": 45, "magnetic_order": "none"}, "notes_on_the_results": {"notes": ["Within 1.5 eV of the Fermi level the density of states, per eV and atom and averaged over about 0.1 eV, is highest (2.12) at the lower end of that range. Within 1.5 eV of the Fermi level it is lowest (0.20) at the upper end of that range."]}, "run_times": {"this_property": ["Our DFT code, r²SCAN single point with density of states (6 atoms, 9×9×9 k-mesh, 17×17×17 k-mesh for the density of states): 14 s on 16 vCPUs (AMD EPYC)."]}}